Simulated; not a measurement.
{"formula": "C30H15IN9", "space_group": "P1", "property": "electric field gradients and quadrupole couplings", "method": {"name": "r²SCAN+rVV10", "program": "dft", "known_error": "In our tests on 74 crystals, none a known magnet or with a U, 83 quadrupole couplings lay typically 10% from the measured ones, but small ones can be far off, and in four salts with nearly degenerate d orbitals Fe's Mössbauer splittings were mostly 1.6 to 3 times too large."}, "notes": ["The gradients are for atoms at rest. Vzz is the tensor's principal value of largest size. A coupling is the size of eQVzz/h, for the isotope's tabulated quadrupole moment Q (Stone, IAEA, INDC(NDS)-0833, 2021). A site's number counts its element's sites in the structure's order.", "Spin–orbit coupling is left out, which can move the gradients at and beside I. In our tests it moved some heavy elements' by next to nothing, and Bi's in Bi₂Se₃ by over half.", "The gradients are those of the magnetic state, whose order, uneven filling of the orbitals or slight distortion can give a site a gradient or an asymmetry that the structure's symmetry forbids. Where it makes a site's atoms differ, the largest is given. An NQR line leaves out the hyperfine field of that order, which would split it.", "Our tests had no ²H, and no ¹⁴N in a molecule. Where water or a CH₃, NH₃ or NH₄ group turns, a measured coupling is an average, and can be far smaller.", "The remaining notes are on the crystal's structure and ground state.", "r²SCAN+rVV10 can choose the wrong magnetic order, or give one to a crystal that really has none."], "caution": "The crystal's structure or ground state is in some doubt; see the notes after the results.", "structure": {"cell": {"a": 6.97, "b": 7.549, "c": 13.505, "alpha": 77.62, "beta": 82.84, "gamma": 69.13}, "sites": [["C", "1a", 0, 0, 0], ["C", "1a", 0.0018, 0.8108, 0.0058], ["C", "1a", 0.038, 0.0481, 0.0893], ["C", "1a", 0.0579, 0.9525, 0.4265], ["C", "1a", 0.113, 0.6307, 0.3472], ["C", "1a", 0.2375, 0.7971, 0.4421], ["C", "1a", 0.2675, 0.6337, 0.4022], ["C", "1a", 0.3285, 0.179, 0.6137], ["C", "1a", 0.3567, 0.4128, 0.6999], ["C", "1a", 0.3649, 0.2221, 0.7047], ["C", "1a", 0.4056, 0.0826, 0.7941], ["C", "1a", 0.4078, 0.8926, 0.7948], ["C", "1a", 0.4426, 0.126, 0.8861], ["C", "1a", 0.4458, 0.7559, 0.8808], ["C", "1a", 0.4791, -0.0106, 0.9723], ["C", "1a", 0.4823, 0.7995, 0.9727], ["C", "1a", 0.5228, 0.6588, 0.062], ["C", "1a", 0.5408, 0.4662, 0.0647], ["C", "1a", 0.551, 0.7043, 0.1538], ["C", "1a", 0.7188, 0.1103, 0.3576], ["C", "1a", 0.778, 0.497, 0.5509], ["C", "1a", 0.8157, 0.7383, 0.6294], ["C", "1a", 0.8276, 0.5459, 0.637], ["C", "1a", 0.8765, 0.4089, 0.7274], ["C", "1a", 0.8805, 0.2174, 0.7317], ["C", "1a", 0.9179, 0.4582, 0.8166], ["C", "1a", 0.9209, 0.0852, 0.8194], ["C", "1a", 0.934, 0.7881, 0.3347], ["C", "1a", 0.9582, 0.3262, 0.9043], ["C", "1a", 0.9597, 0.1352, 0.9091], ["H", "1a", 0.0276, 0.0839, 0.4548], ["H", "1a", 0.3537, 0.806, 0.4849], ["H", "1a", 0.3777, 0.8563, 0.7263], ["H", "1a", 0.4105, 0.5138, 0.4129], ["H", "1a", 0.4415, 0.2693, 0.8878], ["H", "1a", 0.4449, 0.6131, 0.8796], ["H", "1a", 0.5059, 0.0268, 0.0411], ["H", "1a", 0.6126, 0.1011, 0.4235], ["H", "1a", 0.6524, 0.1064, 0.2897], ["H", "1a", 0.7545, 0.2421, 0.3483], ["H", "1a", 0.8068, 0.7935, 0.2942], ["H", "1a", 0.8514, 0.1755, 0.6647], ["H", "1a", 0.9182, 0.6025, 0.8145], ["H", "1a", 0.9233, 0.9402, 0.821], ["H", "1a", 0.989, 0.3675, 0.9711], ["N", "1a", 0.0042, 0.6555, 0.0083], ["N", "1a", 0.0714, 0.0887, 0.1619], ["N", "1a", 0.2965, 0.1438, 0.5392], ["N", "1a", 0.347, 0.5714, 0.6943], ["N", "1a", 0.5585, 0.3063, 0.0681], ["N", "1a", 0.572, 0.7451, 0.2288], ["N", "1a", 0.7358, 0.4536, 0.4813], ["N", "1a", 0.8035, 0.8979, 0.6223], ["N", "1a", 0.9106, 0.9445, 0.3738], ["I", "1a", 0.1441, 0.4027, 0.2755]], "relaxed_in": "r²SCAN+rVV10", "starting_structure": "a measured one from the Crystallography Open Database"}, "values": {"sites": {"C1": {"Vzz_1e21_V_per_m2": 1.47, "asymmetry": 0.33}, "C2": {"Vzz_1e21_V_per_m2": -3.28, "asymmetry": 0.04}, "C3": {"Vzz_1e21_V_per_m2": -3.28, "asymmetry": 0.06}, "C4": {"Vzz_1e21_V_per_m2": -3.48, "asymmetry": 0.59}, "C5": {"Vzz_1e21_V_per_m2": -2.63, "asymmetry": 0.19}, "C6": {"Vzz_1e21_V_per_m2": 3.19, "asymmetry": 0.17}, "C7": {"Vzz_1e21_V_per_m2": 4.06, "asymmetry": 0.21}, "C8": {"Vzz_1e21_V_per_m2": -3.37, "asymmetry": 0.05}, "C9": {"Vzz_1e21_V_per_m2": -3.35, "asymmetry": 0.08}, "C10": {"Vzz_1e21_V_per_m2": 1.53, "asymmetry": 0.44}, "C11": {"Vzz_1e21_V_per_m2": 3.22, "asymmetry": 0.31}, "C12": {"Vzz_1e21_V_per_m2": 3.25, "asymmetry": 0.39}, "C13": {"Vzz_1e21_V_per_m2": 2.89, "asymmetry": 0.4}, "C14": {"Vzz_1e21_V_per_m2": 2.9, "asymmetry": 0.39}, "C15": {"Vzz_1e21_V_per_m2": 3.18, "asymmetry": 0.39}, "C16": {"Vzz_1e21_V_per_m2": 3.15, "asymmetry": 0.34}, "C17": {"Vzz_1e21_V_per_m2": 1.39, "asymmetry": 0.28}, "C18": {"Vzz_1e21_V_per_m2": -3.3, "asymmetry": 0.1}, "C19": {"Vzz_1e21_V_per_m2": -3.32, "asymmetry": 0.09}, "C20": {"Vzz_1e21_V_per_m2": 4.37, "asymmetry": 0.05}, "C21": {"Vzz_1e21_V_per_m2": -3.34, "asymmetry": 0.08}, "C22": {"Vzz_1e21_V_per_m2": -3.34, "asymmetry": 0.11}, "C23": {"Vzz_1e21_V_per_m2": 1.52, "asymmetry": 0.52}, "C24": {"Vzz_1e21_V_per_m2": 3.18, "asymmetry": 0.33}, "C25": {"Vzz_1e21_V_per_m2": 3.05, "asymmetry": 0.4}, "C26": {"Vzz_1e21_V_per_m2": 2.85, "asymmetry": 0.41}, "C27": {"Vzz_1e21_V_per_m2": 2.97, "asymmetry": 0.39}, "C28": {"Vzz_1e21_V_per_m2": -3.35, "asymmetry": 0.54}, "C29": {"Vzz_1e21_V_per_m2": 3.26, "asymmetry": 0.39}, "C30": {"Vzz_1e21_V_per_m2": 3.17, "asymmetry": 0.3}, "H1": {"Vzz_1e21_V_per_m2": 2.77, "asymmetry": 0.08, "isotope": "2H", "quadrupole_coupling_size_MHz": 0.191, "highest_NQR_line_MHz": 0.147}, "H2": {"Vzz_1e21_V_per_m2": 2.88, "asymmetry": 0.05, "isotope": "2H", "quadrupole_coupling_size_MHz": 0.199, "highest_NQR_line_MHz": 0.152}, "H3": {"Vzz_1e21_V_per_m2": 2.77, "asymmetry": 0.06, "isotope": "2H", "quadrupole_coupling_size_MHz": 0.191, "highest_NQR_line_MHz": 0.146}, "H4": {"Vzz_1e21_V_per_m2": 2.78, "asymmetry": 0.04, "isotope": "2H", "quadrupole_coupling_size_MHz": 0.192, "highest_NQR_line_MHz": 0.146}, "H5": {"Vzz_1e21_V_per_m2": 2.86, "asymmetry": 0.06, "isotope": "2H", "quadrupole_coupling_size_MHz": 0.198, "highest_NQR_line_MHz": 0.151}, "H6": {"Vzz_1e21_V_per_m2": 2.86, "asymmetry": 0.06, "isotope": "2H", "quadrupole_coupling_size_MHz": 0.198, "highest_NQR_line_MHz": 0.152}, "H7": {"Vzz_1e21_V_per_m2": 2.76, "asymmetry": 0.06, "isotope": "2H", "quadrupole_coupling_size_MHz": 0.191, "highest_NQR_line_MHz": 0.146}, "H8": {"Vzz_1e21_V_per_m2": 2.66, "asymmetry": 0.08, "isotope": "2H", "quadrupole_coupling_size_MHz": 0.184, "highest_NQR_line_MHz": 0.142}, "H9": {"Vzz_1e21_V_per_m2": 2.75, "asymmetry": 0.11, "isotope": "2H", "quadrupole_coupling_size_MHz": 0.19, "highest_NQR_line_MHz": 0.147}, "H10": {"Vzz_1e21_V_per_m2": 2.7, "asymmetry": 0.11, "isotope": "2H", "quadrupole_coupling_size_MHz": 0.187, "highest_NQR_line_MHz": 0.145}, "H11": {"Vzz_1e21_V_per_m2": 2.56, "asymmetry": 0.11, "isotope": "2H", "quadrupole_coupling_size_MHz": 0.177, "highest_NQR_line_MHz": 0.138}, "H12": {"Vzz_1e21_V_per_m2": 2.75, "asymmetry": 0.07, "isotope": "2H", "quadrupole_coupling_size_MHz": 0.19, "highest_NQR_line_MHz": 0.146}, "H13": {"Vzz_1e21_V_per_m2": 2.86, "asymmetry": 0.07, "isotope": "2H", "quadrupole_coupling_size_MHz": 0.198, "highest_NQR_line_MHz": 0.152}, "H14": {"Vzz_1e21_V_per_m2": 2.86, "asymmetry": 0.07, "isotope": "2H", "quadrupole_coupling_size_MHz": 0.197, "highest_NQR_line_MHz": 0.151}, "H15": {"Vzz_1e21_V_per_m2": 2.74, "asymmetry": 0.06, "isotope": "2H", "quadrupole_coupling_size_MHz": 0.189, "highest_NQR_line_MHz": 0.145}, "N1": {"Vzz_1e21_V_per_m2": -7.93, "asymmetry": 0.31, "isotope": "14N", "quadrupole_coupling_size_MHz": 3.92, "highest_NQR_line_MHz": 3.25}, "N2": {"Vzz_1e21_V_per_m2": -7.76, "asymmetry": 0.32, "isotope": "14N", "quadrupole_coupling_size_MHz": 3.84, "highest_NQR_line_MHz": 3.18}, "N3": {"Vzz_1e21_V_per_m2": -7.79, "asymmetry": 0.34, "isotope": "14N", "quadrupole_coupling_size_MHz": 3.85, "highest_NQR_line_MHz": 3.21}, "N4": {"Vzz_1e21_V_per_m2": -7.79, "asymmetry": 0.35, "isotope": "14N", "quadrupole_coupling_size_MHz": 3.85, "highest_NQR_line_MHz": 3.22}, "N5": {"Vzz_1e21_V_per_m2": -7.89, "asymmetry": 0.29, "isotope": "14N", "quadrupole_coupling_size_MHz": 3.9, "highest_NQR_line_MHz": 3.21}, "N6": {"Vzz_1e21_V_per_m2": -7.8, "asymmetry": 0.28, "isotope": "14N", "quadrupole_coupling_size_MHz": 3.86, "highest_NQR_line_MHz": 3.16}, "N7": {"Vzz_1e21_V_per_m2": -7.82, "asymmetry": 0.33, "isotope": "14N", "quadrupole_coupling_size_MHz": 3.86, "highest_NQR_line_MHz": 3.22}, "N8": {"Vzz_1e21_V_per_m2": -7.76, "asymmetry": 0.35, "isotope": "14N", "quadrupole_coupling_size_MHz": 3.83, "highest_NQR_line_MHz": 3.21}, "N9": {"Vzz_1e21_V_per_m2": -1.85, "asymmetry": 0.14, "isotope": "14N", "quadrupole_coupling_size_MHz": 0.914, "highest_NQR_line_MHz": 0.718}, "I": {"Vzz_1e21_V_per_m2": 122, "asymmetry": 0.1, "Vzz_axis": "towards a neighbouring C", "isotope": "127I", "quadrupole_coupling_size_MHz": 2024, "highest_NQR_line_MHz": 606}}}, "ground_state": {"method": "r²SCAN+rVV10", "program": "dft", "energy_above_hull_meV_per_atom": 382, "magnetic_order": "ferromagnetic", "kind_of_order_is_decided_in_this_method": false}, "notes_on_the_results": {"notes": ["By Löwdin's projections, I's p orbital along the axis of Vzz holds 1.02 electrons, and the two across it 1.93 each on average. These counts move charge from anions to cations, so they compare only between sites with like neighbours, and to about 0.03 electron. In our tests such counts followed large changes of a gradient, but not always those of about 10%.", "The remaining notes are on the crystal's structure and ground state.", "Its volume ends 6% smaller than in the measured structure from which it began. The calculation leaves out thermal and zero-point expansion.", "The magnetic order is undecided, since no order with opposed spins was tried.", "In r²SCAN+rVV10, a gap as narrow as this crystal's is often half the real one, or less."]}, "run_times": {"this_property": ["r²SCAN+rVV10 single point with electric field gradients (55 atoms, 72 k-points, spin-polarised): 3.4 min on 16 vCPUs (AMD EPYC).", "r²SCAN+rVV10 single point (55 atoms, 72 k-points, spin-polarised): 3.4 min on 16 vCPUs (AMD EPYC).", "Together these used 1.8 vCPU-hours."]}}